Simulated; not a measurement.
{"formula": "ScRhSn4", "space_group": "I4/mcm", "property": "plasma frequency and Fermi velocity", "method": {"name": "r²SCAN", "program": "The DFT code and BoltzTraP2 26.3.1", "known_error": "In our tests on 28 metals, its plasma frequencies missed the measured ones by 13% in the median and were mostly too high, most of all in the magnets Fe and FeSn, at 1.7 and 2.6 times the measured."}, "notes": ["BoltzTraP2 interpolated the bands from 1221 irreducible k-points. The sums over the Fermi surface are at 300 K, without spin–orbit coupling. The plasma frequency is Drude's, unscreened. All electrons are taken to have one mean free path λ, which isn't calculated. Correlations that make electrons heavier are left out.", "The remaining notes are on the crystal's structure and ground state.", "r²SCAN puts grey tin, the reference for Sn, about 0.1 eV per atom too far below white tin, the metal (against the real difference in Mehl et al., arXiv:2010.07168). So a metal's formation energy can be about 0.1 eV too high for each Sn atom, as our fit to measured intermetallics also finds, with a wide scatter. That changes its energy above the hull only where elemental Sn is a competing phase."], "values": {"plasma_frequency_eV": 2.91, "rms_fermi_velocity_1e5_m_per_s": 4.59, "resistivity_times_mean_free_path_1e-16_ohm_m2": 28.5, "lowest_plasma_frequency_eV": 2.86, "highest_plasma_frequency_eV": 2.93, "resistivity_times_mean_free_path_along_best_axis_1e-16_ohm_m2": 28.4, "resistivity_times_mean_free_path_along_worst_axis_1e-16_ohm_m2": 28.7}, "structure": {"cell": {"a": 6.442, "c": 13.135}, "sites": [["Sc", "4a", 0, 0, 0.25], ["Rh", "4c", 0, 0, 0], ["Sn", "16l", 0.1677, 0.6677, 0.1104]], "relaxed_in": "r²SCAN", "starting_structure": "a calculated one from the Alexandria database"}, "ground_state": {"method": "r²SCAN", "program": "dft", "energy_above_hull_meV_per_atom": 92, "magnetic_order": "none"}, "notes_on_the_results": {"notes": ["The plasma frequency is 2.93 eV in the ab plane and 2.86 along c, with a root mean square of 2.91. On their own k-mesh, these sums have 0.35 states per eV and atom at the Fermi level.", "The resistivity times λ is 28.4 × 10⁻¹⁶ Ω m² in the ab plane and 28.7 along c, with a harmonic mean of 28.5."]}, "run_times": {"this_property": ["r²SCAN single point with band energies (12 atoms, 200 k-points, bands at 30 k-points): 26 s on 4 vCPUs (Intel Xeon).", "r²SCAN single point with band energies, 8 runs (12 atoms, 200 k-points): from 16 s (bands at 84 k-points) to 66 s (bands at 1,221 k-points) on 16 vCPUs (Intel Xeon), summing to 5.2 min.", "BoltzTraP2, band interpolation and Boltzmann transport, 5 runs (12 atoms): from 2 s (4 bands, 30 irreducible k-points) to 11 s (6 bands, 1,221 irreducible k-points) on 4 vCPUs (Intel Xeon), summing to 25 s.", "Together these used 86 vCPU-minutes."]}}